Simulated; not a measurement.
{"material": "Re(0001) on C-ended WC(0001) (tungsten carbide structure)", "family": "metal films on conducting carbides and nitrides", "design": {"metal": "Re(0001)", "substrate": "WC(0001):C"}, "interface": "Re(0001) on C-ended WC(0001) (tungsten carbide structure)", "metal_structure": "hcp", "model": "A clean film on a clean face, at 0 K. It is strained to a common cell with at least six of its atoms to a layer, and never to a smaller one or a multiple of that, even where the two lattices match, so it usually meets the face at many different sites. The work of adhesion is the work to part them, or twice the metal's surface energy if that is less. The contact angle follows from it by the Young–Dupré equation.", "method": "r²SCAN+rVV10 with PAW at 450 eV, in the DFT code. The learned potential PET-MAD searched for the face's reconstruction and the film's placing, and DFT relaxed the lowest that it found, with the ceramic's lower half held and the film's outer layers rigid. There is no dipole correction. Each material's crystal and surface energy, and an insulator's band edges, were calculated once beforehand, and aren't among this design's timed runs.", "check_against_measurements": {"summary": "The work of adhesion was compared with published wetting, mostly read at second hand (Samsonov 1980, Xiao 1996, Nicholas 1998, Frage 2002, and others). Nearly all is of liquid drops, whose works were divided by 0.78, the median ratio of the liquids' measured tensions to the calculated surface energies. Only six pairs on these crystals were scored, too few for a verdict. Changes between Ag, Cu, Co and Ni on TiN were 0.89 J/m² off, against 1.68 for predicting none. The one change of substrate was 2.7 J/m² off, against a single doubtful angle for Co on ZrN, so the least change is supported only for a change of metal. On TiN and TiC, Ag, Cu, Co and Sn came out 0.5 to 1.2 J/m² too high. Pairs that reacted in the laboratory or were disputed were left out, though some are allowed here, such as Co on TiC. The angle was not scored, and the height is unchecked. Those six are all on the rock salt structure. Two that were found later, Cu on Mo₂C and Ag on Ti₂SnC, were missed by 0.1 and 0.2 J/m². The second was calculated to wet fully, so its value is just twice silver's surface energy. The other structures are unchecked, as are films of Sb, Bi and compounds.", "properties": {"work of adhesion": {"bar": "missed, with an error in a change of 1.30 J/m² where at most 0.45 was allowed, on 4 independent changes where 8 were needed", "least_change_taken_as_resolved": "1.5 J/m²"}}}, "work_of_adhesion_J_per_m2": 6.41, "work_to_part_J_per_m2": 6.94, "work_to_part_before_sides_relax_J_per_m2": 8.96, "work_to_part_by_PET_MAD_J_per_m2": 7.39, "contact_angle_degrees": 0, "metal_surface_energy_J_per_m2": 3.21, "ceramic_surface_energy_mean_of_both_faces_J_per_m2": 5.39, "first_layer_above_highest_ceramic_atom_angstrom": 1.49, "first_layer_to_nearest_ceramic_atom": {"Re–W": {"least_angstrom": 2.84, "mean_angstrom": 3.08}, "Re–C": {"least_angstrom": 1.94, "mean_angstrom": 2.02}}, "area_angstrom2": 87.8, "film_principal_strains": [0.0146, 0.0146], "angle_as_laid_between_film_shortest_in_plane_bond_and_face_shortest_repeat_degrees": 16.1, "k_mesh": [3, 3, 1], "structure_relaxed_by_PET_MAD": {"cell_angstrom": [[-8.72, -5.035, 0.0], [0.0, -10.069, 0.0], [0.0, 0.0, 26.22]], "elements": ["W", "W", "W", "W", "W", "W", "W", "W", "W", "W", "W", "W", "C", "C", "C", "C", "C", "C", "C", "C", "C", "C", "C", "C", "W", "W", "W", "W", "W", "W", "W", "W", "W", "W", "W", "W", "C", "C", "C", "C", "C", "C", "C", "C", "C", "C", "C", "C", "W", "W", "W", "W", "W", "W", "W", "W", "W", "W", "W", "W", "C", "C", "C", "C", "C", "C", "C", "C", "C", "C", "C", "C", "Re", "Re", "Re", "Re", "Re", "Re", "Re", "Re", "Re", "Re", "Re", "Re", "Re", "Re", "Re", "Re", "Re", "Re", "Re", "Re", "Re", "Re", "Re", "Re", "Re", "Re", "Re", "Re", "Re", "Re", "Re", "Re", "Re", "Re", "Re", "Re", "Re", "Re", "Re", "Re", "Re", "Re", "Re", "Re", "Re", "Re", "Re", "Re", "Re", "Re", "Re", "Re"], "positions_angstrom": [[-7.267, -12.587, 5.5], [-5.814, -10.07, 5.5], [-7.267, -7.552, 5.5], [-2.907, -10.07, 5.5], [-4.36, -7.552, 5.5], [-5.814, -5.035, 5.5], [-1.454, -7.552, 5.5], [-2.907, -5.035, 5.5], [-4.36, -2.518, 5.5], [-0.0, -5.035, 5.5], [-1.454, -2.518, 5.5], [-0.0, -0.0, 5.5], [-7.267, -10.908, 6.859], [-5.814, -8.391, 6.859], [-7.267, -5.874, 6.859], [-2.907, -8.391, 6.859], [-4.36, -5.874, 6.859], [-5.814, -3.357, 6.859], [-1.454, -5.874, 6.859], [-2.907, -3.357, 6.859], [-4.36, -10.908, 6.859], [-0.0, -3.357, 6.859], [-1.454, -0.839, 6.859], [-0.0, -8.391, 6.859], [-7.267, -12.586, 8.296], [-5.813, -10.069, 8.296], [-7.267, -7.552, 8.296], [-2.907, -10.069, 8.296], [-4.36, -7.552, 8.296], [-5.813, -5.034, 8.296], [-1.453, -7.552, 8.296], [-2.907, -5.034, 8.296], [-4.36, -2.517, 8.296], [0.0, -5.034, 8.296], [-1.453, -2.517, 8.296], [0.0, 0.0, 8.296], [-7.238, -10.92, 9.712], [-5.813, -8.39, 9.697], [-7.29, -5.891, 9.712], [-2.909, -8.361, 9.712], [-4.376, -5.855, 9.733], [-5.797, -3.366, 9.71], [-1.453, -5.855, 9.71], [-2.907, -3.357, 9.73], [-4.337, -10.903, 9.733], [-0.007, -3.378, 9.732], [-1.469, -0.848, 9.71], [0.002, -8.391, 9.688], [-7.235, -12.628, 11.124], [-5.75, -10.092, 11.18], [-7.318, -7.594, 11.18], [-2.883, -9.985, 11.167], [-4.37, -7.485, 11.18], [-5.895, -5.056, 11.167], [-1.431, -7.503, 11.125], [-2.924, -5.018, 11.184], [-4.335, -12.579, 11.181], [0.062, -5.094, 11.166], [-1.458, -2.54, 11.182], [-0.05, -10.074, 11.124], [-7.086, -11.091, 12.541], [-5.812, -8.39, 12.33], [-7.513, -5.939, 12.542], [-2.834, -8.141, 12.543], [-4.58, -5.73, 12.591], [-5.839, -13.436, 12.45], [-1.424, -5.89, 12.454], [-2.905, -3.353, 12.571], [-4.128, -10.787, 12.587], [-0.01, -3.614, 12.588], [-1.449, -10.875, 12.449], [0.003, -8.389, 12.517], [-5.809, -8.386, 14.293], [-7.923, -10.262, 14.183], [-7.226, -12.888, 13.954], [-6.381, -15.682, 14.188], [-9.924, -12.397, 13.954], [-8.999, -14.984, 13.952], [-8.371, -17.533, 14.134], [-11.856, -14.31, 14.188], [-11.27, -16.884, 13.935], [-10.44, -19.542, 13.936], [-14.05, -16.102, 14.134], [-13.159, -18.935, 13.938], [-12.446, -11.66, 14.13], [-6.919, -17.252, 16.322], [-8.97, -9.093, 16.319], [-8.304, -11.876, 16.246], [-7.59, -14.548, 16.248], [-10.91, -11.071, 16.23], [-10.263, -13.834, 16.247], [-9.655, -16.493, 16.228], [-12.936, -13.06, 16.323], [-12.338, -15.804, 16.319], [-11.623, -18.454, 16.196], [-6.298, -9.947, 16.324], [-5.588, -12.695, 16.228], [-13.563, -20.399, 16.32], [-5.809, -8.387, 18.495], [-7.821, -10.323, 18.495], [-7.151, -13.034, 18.495], [-6.48, -15.745, 18.495], [-9.834, -12.26, 18.495], [-9.163, -14.971, 18.495], [-8.492, -17.682, 18.495], [-11.846, -14.196, 18.495], [-11.175, -16.907, 18.495], [-10.504, -19.618, 18.495], [-13.858, -16.132, 18.495], [-13.188, -18.843, 18.495], [-12.517, -11.485, 18.495], [-6.927, -17.294, 20.72], [-8.939, -9.162, 20.72], [-8.269, -11.872, 20.72], [-7.598, -14.584, 20.72], [-10.952, -11.098, 20.72], [-10.281, -13.809, 20.72], [-9.61, -16.52, 20.72], [-12.964, -13.034, 20.72], [-12.293, -15.745, 20.72], [-11.622, -18.456, 20.72], [-6.256, -9.936, 20.72], [-5.586, -12.647, 20.72], [-13.635, -20.392, 20.72]]}, "structure_relaxed_by_DFT": {"cell_angstrom": [[-8.72, -5.035, 0.0], [0.0, -10.069, 0.0], [0.0, 0.0, 26.22]], "elements": ["W", "W", "W", "W", "W", "W", "W", "W", "W", "W", "W", "W", "C", "C", "C", "C", "C", "C", "C", "C", "C", "C", "C", "C", "W", "W", "W", "W", "W", "W", "W", "W", "W", "W", "W", "W", "C", "C", "C", "C", "C", "C", "C", "C", "C", "C", "C", "C", "W", "W", "W", "W", "W", "W", "W", "W", "W", "W", "W", "W", "C", "C", "C", "C", "C", "C", "C", "C", "C", "C", "C", "C", "Re", "Re", "Re", "Re", "Re", "Re", "Re", "Re", "Re", "Re", "Re", "Re", "Re", "Re", "Re", "Re", "Re", "Re", "Re", "Re", "Re", "Re", "Re", "Re", "Re", "Re", "Re", "Re", "Re", "Re", "Re", "Re", "Re", "Re", "Re", "Re", "Re", "Re", "Re", "Re", "Re", "Re", "Re", "Re", "Re", "Re", "Re", "Re", "Re", "Re", "Re", "Re"], "positions_angstrom": [[-7.267, -12.587, 5.5], [-5.814, -10.07, 5.5], [-7.267, -7.552, 5.5], [-2.907, -10.07, 5.5], [-4.36, -7.552, 5.5], [-5.814, -5.035, 5.5], [-1.454, -7.552, 5.5], [-2.907, -5.035, 5.5], [-4.36, -2.518, 5.5], [-0.0, -5.035, 5.5], [-1.454, -2.518, 5.5], [-0.0, -0.0, 5.5], [-7.267, -10.908, 6.859], [-5.814, -8.391, 6.859], [-7.267, -5.874, 6.859], [-2.907, -8.391, 6.859], [-4.36, -5.874, 6.859], [-5.814, -3.357, 6.859], [-1.454, -5.874, 6.859], [-2.907, -3.357, 6.859], [-4.36, -10.908, 6.859], [-0.0, -3.357, 6.859], [-1.454, -0.839, 6.859], [-0.0, -8.391, 6.859], [-7.267, -12.586, 8.296], [-5.813, -10.069, 8.296], [-7.267, -7.552, 8.296], [-2.907, -10.069, 8.296], [-4.36, -7.552, 8.296], [-5.813, -5.034, 8.296], [-1.453, -7.552, 8.296], [-2.907, -5.034, 8.296], [-4.36, -2.517, 8.296], [0.0, -5.034, 8.296], [-1.453, -2.517, 8.296], [0.0, 0.0, 8.296], [-7.248, -10.915, 9.7], [-5.813, -8.391, 9.686], [-7.282, -5.886, 9.7], [-2.91, -8.371, 9.7], [-4.369, -5.859, 9.703], [-5.799, -3.354, 9.693], [-1.463, -5.863, 9.693], [-2.906, -3.356, 9.7], [-4.343, -10.908, 9.702], [-0.009, -3.372, 9.702], [-1.458, -0.852, 9.693], [0.0, -8.39, 9.679], [-7.241, -12.618, 11.095], [-5.766, -10.089, 11.144], [-7.309, -7.582, 11.142], [-2.865, -10.016, 11.153], [-4.366, -7.501, 11.146], [-5.88, -5.025, 11.152], [-1.437, -7.514, 11.095], [-2.934, -5.029, 11.144], [-4.341, -12.565, 11.143], [0.025, -5.096, 11.153], [-1.444, -2.543, 11.144], [-0.039, -10.074, 11.095], [-7.163, -11.066, 12.479], [-5.817, -8.39, 12.282], [-7.454, -5.886, 12.482], [-2.82, -8.224, 12.479], [-4.516, -5.773, 12.469], [-5.826, -13.386, 12.456], [-1.482, -5.905, 12.458], [-2.906, -3.354, 12.536], [-4.197, -10.824, 12.466], [-0.007, -3.543, 12.474], [-1.41, -10.914, 12.456], [0.002, -8.389, 12.495], [-5.806, -8.386, 14.218], [-7.891, -10.292, 14.173], [-7.241, -12.892, 13.92], [-6.42, -15.697, 14.177], [-9.911, -12.41, 13.921], [-8.996, -14.966, 13.919], [-8.41, -17.574, 14.068], [-11.834, -14.271, 14.179], [-11.298, -16.868, 13.891], [-10.412, -19.532, 13.892], [-13.99, -16.118, 14.07], [-13.162, -18.966, 13.893], [-12.46, -11.601, 14.067], [-6.913, -17.277, 16.264], [-8.956, -9.077, 16.242], [-8.291, -11.853, 16.187], [-7.57, -14.572, 16.189], [-10.904, -11.06, 16.178], [-10.284, -13.837, 16.189], [-9.664, -16.499, 16.177], [-12.953, -13.052, 16.264], [-12.357, -15.802, 16.243], [-11.622, -18.455, 16.15], [-6.277, -9.932, 16.264], [-5.576, -12.704, 16.178], [-13.552, -20.42, 16.241], [-5.808, -8.386, 18.447], [-7.82, -10.322, 18.447], [-7.15, -13.033, 18.447], [-6.479, -15.744, 18.447], [-9.833, -12.259, 18.447], [-9.162, -14.97, 18.447], [-8.491, -17.681, 18.447], [-11.845, -14.195, 18.447], [-11.174, -16.906, 18.447], [-10.504, -19.617, 18.447], [-13.857, -16.132, 18.447], [-13.187, -18.842, 18.447], [-12.516, -11.484, 18.447], [-6.926, -17.294, 20.672], [-8.938, -9.161, 20.672], [-8.268, -11.872, 20.672], [-7.597, -14.583, 20.672], [-10.951, -11.097, 20.672], [-10.28, -13.808, 20.672], [-9.609, -16.519, 20.672], [-12.963, -13.034, 20.672], [-12.292, -15.744, 20.672], [-11.621, -18.455, 20.672], [-6.255, -9.935, 20.672], [-5.584, -12.646, 20.672], [-13.634, -20.392, 20.672]]}, "work_of_adhesion_is_capped": "The calculated work to part is larger than the metal's own work of cohesion, so the work of adhesion is the latter. The work to part is the interface's, and a margin of under about 0.1 J/m² doesn't settle which would break first.", "notes_on_the_results": {"warnings": ["The ceramic's highest atom, from which the height is taken, is one C that stands 0.26 Å higher than the top of the bare face. It needn't have risen alone."]}, "run_times": ["search of a film's placings with PET-MAD (124 atoms): 76 s on 16 vCPUs (AMD EPYC).", "r²SCAN+rVV10 relaxation of a slab, 6 runs (52 to 124 atoms): 100 to 730 s each on 16 vCPUs (AMD EPYC, Intel Xeon)."]}